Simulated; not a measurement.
{"title": "Br₂ breaking the Ge–Ge back bond of (*Ge)₃GeCl, on Ge(111), with one Cl on each top Ge atom", "sort": "cleavage of a back bond", "process": "chemical etching, by neutral molecules or atoms in a vacuum, with no ions, light or solvent", "equation": "(*Ge)₃GeCl + Br₂(g) → (*Ge)₂GeBrCl + *GeBr", "notation": "A star marks an atom that is bound to the rest of the solid, a dot a dangling bond, and (g) one molecule or atom in the gas.", "surface": "Ge(111), with one Cl on each top Ge atom.", "molecules": ["Br₂, bromine"], "series": [{"series": "A molecule breaks one of a surface atom's bonds (the proton's relay: none; the surface: Ge(111), with one Cl on each top Ge atom; the site: 1; the bond: to *Ge (a back bond); the atom's end groups: Cl; the atom's bonds to the solid: 3)", "what_changes": "the etchant", "here": "Br₂"}, {"series": "A molecule breaks one of a surface atom's bonds (the etchant: Br₂; the proton's relay: none; the atom's end groups: Cl; the atom's bonds to the solid: 3; the kind of bond: one to the solid)", "what_changes": "the surface and its site", "here": "Ge(111), with one Cl on each top Ge atom; site 1; (*Ge)₃GeCl; bond to *Ge (a back bond)"}, {"series": "A molecule breaks one of a surface atom's bonds (the etchant: Br₂; the proton's relay: none; the surface: Ge(111), with one Cl on each top Ge atom; the site: 1; the atom's end groups at first: Cl; the kind of bond: one to the solid; the earlier steps' gas: Cl₂)", "what_changes": "the number of earlier steps on that atom", "here": "0, (*Ge)₃GeCl, bond to *Ge (a back bond)"}], "method": {"slab": "The slab was cut from the bulk crystal, with 3 bilayers and an H-capped back. The lowest bilayer and its H are held. For this record DFT relaxed all but the 27 held atoms of the slab's 72 (Ge₅₄H₉Cl₉), in a periodic cell of 12.00 by 12.00 Å at 120° (1.25 nm²) that is 27.5 Å high. The cell's sides and the held atoms' places were set beforehand, with our DFT code, another plane-wave PAW code.", "dft": "Plane-wave PAW DFT in VASP 6.6.1, with a cutoff of 500 eV, a 2×2 mesh of k-points shifted from Γ by 0.5 and 0.5 of a step, Gaussian smearing of 0.01 eV and a dipole correction. Each gas is one molecule in a box, at the same cutoff. The PAW datasets are VASP's Br_GW, Cl_h, Ge_GW, Ge_d and H_GW, whose projectors are applied in real space on slabs. Of an element's two, the one with the d shell as valence is for its atoms in the bonds that the search named, those that leave, those bound to N, O or F before the step, and a gas's. Structures were converged on r²SCAN+rVV10's own forces, to 0.03 eV/Å unless a doubt says otherwise, by our optimiser, in which a learned potential only chooses the next point. Each energy is then a single point from a fresh start, with its total moment held at a whole number. Where a closed shell on a slab had orbitals that polarise easily, or a narrow gap, a start with opposed moments was tried too, and a triplet if that won, if the gap was narrow or, in r²SCAN+rVV10, if one atom had filled and empty levels close together. A molecule with a small gap was tried at other total moments. Other methods began from r²SCAN+rVV10's moments, and on a slab kept an open shell's total. The lowest state is given, and that search can miss a lower one. The values in HSE06-D3(BJ), rev-vdW-DF2 and RPBE are such single points on r²SCAN+rVV10's structures, and not those methods' own minima or saddles. RPBE has no dispersion term, so can put a state that dispersion binds, as it does a large adsorbed molecule, far too high. Short launches in RPBE start each run, seed its spins, and print the charges of r²SCAN+rVV10's orbitals, which they then hold still. Their energies and forces, of which VASP can warn, aren't used. HSE06's exact exchange is on VASP's coarser grid (PRECFOCK = Fast), which by an estimate puts about 1% of such cases off by 0.02 to 0.05 eV, or over 10% of a small value.", "search": "Paths were searched with the potential PET-MAD (PET-MAD-S 1.6, learned from r²SCAN without spin), with D3(BJ) added. From 3 choices of reacting atoms it relaxed 80 poses with the bonds half made, tried to climb from 5 of them to saddles, and drove the bonds from 26 other starts, and found 0 paths. One of the lowest paths was then tried in DFT. A path, or another reaction altogether, may exist. Beside those counts, a second search from 25 new starts, with another learned potential, offered DFT one further path. Paths that begin after some other reaction were refused. That was so for 26 of the first search's tries, so another reaction may come first. Products with no other broken bond were also sought from every side of the bond. In a further try DFT started again from 1 saddle of earlier searches, with the product at any like bond now counting. Of 1 start, none gave the step's new bonds with no other change, and none took the etchant to another atom or bond.", "zero_point_terms": "They are harmonic, from the vibrations of 10 atoms at and around the reacting bonds, with all the others held. DFT's are from central differences of 0.03 Å, which soften the turning of an X–H, so that a free H₂'s or HF's reads up to about 200i cm⁻¹. "}, "known_errors": ["Where 17 saddles from the same search were set against experiments, mostly for small molecules on silicon and metals, r²SCAN+rVV10's energy from the gas was off by 0.38 eV on average (70% of their mean size), and too low in 16. Against seven measured activation energies of eliminations from silanes, halodisilanes and germanes in the gas, r²SCAN+rVV10 with zero-point terms was off by 0.18 eV on average (8%), and missed our mark on the changes between like reactions (0.28 eV off, or about 100% of their mean size). On those molecules ωB97M-V (7%) and CCSD(T) (5%) met our marks. The highest step of one atom's removal didn't predict the measured activation energies of eight whole etches of Si and SiO₂, and missed our mark. Three of those, all by halogens or their atoms, had a stage for which no path to a stable product was found, and the other five were off by 0.8 eV on average (about 80%). These checks, and any counts of repeated searches, are from calculations in our DFT code, another code. The quickest 26 of 28 steps that were searched afresh in both codes had the same sort of outcome, though in one a search found only a part of the path. Their r²SCAN+rVV10 barriers and other energies differed by a mean 0.018 eV (under 2%), and by at most 0.05 eV but for two reaction energies (0.13 and 0.28 eV), whose searches probably found different products. The other 2 weren't compared.", "In a random 44 steps with a whole barrier, a harder search from another seed moved that by a mean 0.04 eV (3%), and lowered no highest saddle by over 0.05 eV, but in two it found only a barrier 0.3 or 0.5 eV (5 or 48%) higher. Of eight with a partial or stray path, it lowered one by 1.05 eV (75% of those barriers' mean). Of 11 with no barrier, it gave a saddle in one. ", "Energies are electronic ones, extrapolated to no smearing, with no zero-point, thermal or entropy terms and no spin–orbit coupling. They hold for this slab and coverage, and the slab's size wasn't varied for this case."], "doubts": ["In this step both of the molecule's halves form new bonds. A step in which one atom is taken and the rest escapes as a radical wasn't searched, and may be easier.", "Some of these results are doubtful; see the notes after them."], "reacting_bonds": {"mechanism_searched": "The reacting Ge atom gains Br, and the Ge atom from which it parts gains Br.", "where_the_product's_search_began": "directly", "bonds_to_form": ["Ge46–Br73", "Ge40–Br74"], "bonds_to_break": ["Br73–Br74", "Ge46–Ge40"]}, "outcome": "No path for this step was found, so the barrier is unknown. The search ended thus: “A fragment took another site first.” The product is the lowest that a separate search with the potential found, relaxed by DFT.", "values": [{"quantity": "barrier", "definition": "No path was found.", "eV": null}, {"quantity": "adsorption energy", "definition": "The energy of the adsorbed complex less that of the reactants apart. It's negative where the gas binds, before it reacts. Only places near the reacting sites were searched.", "eV": {"r²SCAN+rVV10": -0.2, "HSE06-D3(BJ)": -0.25, "rev-vdW-DF2": -0.19, "RPBE": 0.13}, "agreement": "The slab's 3 methods with dispersion agree on the sign, and span 0.06 eV, or 30% of r²SCAN+rVV10's value. RPBE, without dispersion, has the opposite sign to r²SCAN+rVV10.", "zero_point_term_to_add_eV": {"r²SCAN+rVV10": 0.01}}, {"quantity": "reaction energy, with further reactions", "definition": "The energy of the surface after the step less that of the reactants apart. It's negative where the step releases energy. It isn't that of the equation as written, since other bonds have changed too (in the surface after the step, Ge31–Ge40 parted).", "eV": {"r²SCAN+rVV10": 1.49, "HSE06-D3(BJ)": 1.57, "rev-vdW-DF2": 1.18, "RPBE": 2.92}, "agreement": "The slab's 3 methods with dispersion agree on the sign, and span 0.39 eV, or 26% of r²SCAN+rVV10's value. RPBE, without dispersion, has the same sign as r²SCAN+rVV10.", "zero_point_term_to_add_eV": {"r²SCAN+rVV10": 0.02}}], "states": {"about": "All of these are r²SCAN+rVV10's, unless a key names another method. An atom's number is its place in the cell, and a bonded neighbour is any atom within about 1.3 times the sum of the covalent radii, which at a saddle can be a mere contact. Energies count from the surface before the step, with any arriving gas far away. A slab's gap and edges are those of the whole thin slab at its k-points, surface states and underside included, so they aren't the material's own. Those points omit Γ, so they can overstate even the slab's gap, and serve only to compare states. Where a molecule has no bound empty level, its LUMO is a state of its box. The dipole is the whole cell's, and is positive where its positive end is on top. Bader's charges are left out where their basins were doubtful, and on a slab with covalent bonds between like atoms, where their signs can mislead. Hirshfeld's are on another scale, and are usually several times smaller. ", "in_order": [{"state": "the surface before the step", "is": "a minimum", "lengths_Å": {"Ge46–Ge40": 2.44}, "bonded_neighbours_Å": {"Ge40": "Ge46 2.44, Ge50 2.44, Ge49 2.44, Ge31 2.45", "Ge46": "Cl64 2.16, Ge40 2.44, Ge39 2.44, Ge37 2.44"}, "hirshfeld_charges_e": {"Ge40": -0.01, "Ge46": 0.11}, "gap_eV": {"r²SCAN+rVV10": 1.37, "HSE06-D3(BJ)": 1.72}, "band_edges_from_the_vacuum_eV": {"r²SCAN+rVV10": {"highest_filled": -6.27, "lowest_empty": -4.91}, "HSE06-D3(BJ)": {"highest_filled": -6.54, "lowest_empty": -4.82}}, "dipole_e_Å": -1.18}, {"state": "the arriving gas", "is": "a molecule of Br₂", "lengths_Å": {"Br73–Br74": 2.29}, "bonded_neighbours_Å": {"Br73": "Br74 2.29", "Br74": "Br73 2.29"}, "hirshfeld_charges_e": {"Br73": 0.0, "Br74": 0.0}, "homo_lumo_gap_eV": {"r²SCAN+rVV10": 2.64, "HSE06-D3(BJ)": 3.7}}, {"state": "the adsorbed complex", "is": "a minimum off the path, the lowest that was found with the gas whole, which may lie at another site", "energy_eV": -0.2, "lengths_Å": {"Br73–Br74": 2.29, "Br73–Cl72": 3.76, "Br74–Cl64": 3.78}, "bonded_neighbours_Å": {"Cl64": "Ge46 2.15", "Cl72": "Ge54 2.16", "Br73": "Br74 2.29", "Br74": "Br73 2.29"}, "hirshfeld_charges_e": {"Cl64": -0.1, "Cl72": -0.11, "Br73": 0.01, "Br74": 0.01}, "gap_eV": {"r²SCAN+rVV10": 1.37, "HSE06-D3(BJ)": 1.72}, "dipole_e_Å": -1.18}, {"state": "the surface after the step", "is": "a minimum", "energy_eV": 1.49, "lengths_Å": {"Ge46–Br73": 2.48, "Ge40–Br74": 2.31, "Br73–Br74": 3.45, "Ge46–Ge40": 3.86}, "bonded_neighbours_Å": {"Ge40": "Br74 2.31, Br73 2.40, Ge49 2.42, Ge50 2.43", "Ge46": "Cl64 2.18, Ge37 2.44, Ge39 2.45, Br73 2.48", "Br73": "Ge40 2.40, Ge46 2.48", "Br74": "Ge40 2.31"}, "hirshfeld_charges_e": {"Ge40": 0.14, "Ge46": 0.18, "Br73": 0.09, "Br74": -0.07}, "gap_eV": {"r²SCAN+rVV10": 1.11, "HSE06-D3(BJ)": 1.48}, "band_edges_from_the_vacuum_eV": {"r²SCAN+rVV10": {"highest_filled": -5.87, "lowest_empty": -4.77}, "HSE06-D3(BJ)": {"highest_filled": -6.1, "lowest_empty": -4.62}}, "dipole_e_Å": -0.78, "other_bonds_since_the_reactants": "Ge40–Br73 formed, and Ge31–Ge40 parted"}]}, "structures": {"about": "Positions in Å of the reacting groups and the atoms that hold them, with the vacuum along +z. The minima and saddles are r²SCAN+rVV10's. The slab is periodic in its plane, so two bonded atoms may be printed a cell apart.", "the surface before the step": "Ge31 6.00 8.08 11.62; Ge37 2.01 8.08 14.07; Ge39 4.01 4.61 14.07; Ge40 6.01 8.08 14.07; Ge46 4.01 6.92 14.85; Ge49 8.01 6.92 14.85; Ge50 6.00 10.39 14.85; Cl64 4.01 6.92 17.00", "the surface after the step": "Ge31 6.01 8.08 12.07; Ge37 1.95 8.10 14.00; Ge39 4.01 4.55 14.01; Ge40 6.77 8.52 15.80; Ge46 3.46 6.61 15.21; Ge49 8.23 6.77 14.98; Ge50 5.98 10.66 14.97; Cl64 2.31 5.94 16.93; Br73 4.96 7.48 16.98; Br74 7.88 9.16 17.73"}, "notes_on_the_results": {"doubts": ["By the surface after the step, Ge31–Ge40 parted too. The equation doesn't show that, and the energies include it.", "In the surface after the step Br73 bridges Ge40 and Ge46, which the equation doesn't show."]}, "run_times": ["search for the step's paths with the learned potential PET-MAD and D3(BJ), 2 runs (74 atoms): 2,387 to 2,408 s each on 16 vCPUs (AMD EPYC).", "starts for a second search with the learned potential PET-MAD and D3(BJ), 2 runs (74 atoms): 247 to 295 s each on 8 vCPUs (AMD EPYC).", "searches for saddles and their ends with a learned potential, and not DFT, 2 runs (74 atoms): 55 to 152 s each on one shared H100.", "single points on a second search's paths with the learned potential PET-MAD and D3(BJ) (74 atoms): 35 s on 4 vCPUs (AMD EPYC).", "r²SCAN+rVV10 relaxation in VASP, with the learned potential PET-MAD choosing the steps, 8 runs (72 to 74 atoms): 444 to 1,177 s each on 32 vCPUs (AMD EPYC, Intel Xeon).", "r²SCAN+rVV10 single point in VASP, after a rough start in RPBE, 11 runs (72 to 74 atoms): 361 to 3,237 s each on 32 vCPUs (AMD EPYC, Intel Xeon).", "r²SCAN+rVV10 relaxation of a molecule in VASP, with the learned potential PET-MAD choosing the steps (2 atoms): 223 s on 8 vCPUs (AMD EPYC).", "r²SCAN+rVV10 single point of a molecule in VASP, after a rough start in RPBE (2 atoms): 199 s on 8 vCPUs (AMD EPYC).", "r²SCAN+rVV10 search for saddles and their ends in VASP, with the learned potential PET-MAD choosing the steps, 3 runs (74 atoms): 16,406 to 87,121 s each on 32 vCPUs (AMD EPYC, Intel Xeon).", "search for the lowest product with the learned potential PET-MAD and D3(BJ) (74 atoms): 131 s on 16 vCPUs (Intel Xeon).", "rev-vdW-DF2 single point of a molecule in VASP, after a rough start in RPBE (2 atoms): 129 s on 8 vCPUs (Intel Xeon).", "RPBE single point of a molecule in VASP, after a rough start in RPBE (2 atoms): 41 s on 8 vCPUs (AMD EPYC).", "HSE06-D3(BJ) single point of a molecule in VASP, after a rough start in RPBE (2 atoms): 54 s on 8 vCPUs (Intel Xeon).", "rev-vdW-DF2 single point in VASP, after a rough start in RPBE, 6 runs (72 to 74 atoms): 280 to 537 s each on 16 vCPUs (AMD EPYC).", "RPBE single point in VASP, after a rough start in RPBE, 6 runs (72 to 74 atoms): 187 to 363 s each on 16 vCPUs (AMD EPYC, Intel Xeon).", "HSE06-D3(BJ) single point in VASP, after a rough start in RPBE, 7 runs (72 to 74 atoms): 980 to 3,996 s each on 32 vCPUs (AMD EPYC, Intel Xeon).", "r²SCAN+rVV10 force constants by finite differences in VASP, 7 runs (72 to 74 atoms): 5,141 to 8,366 s each on 32 vCPUs (AMD EPYC, Intel Xeon).", "r²SCAN+rVV10 force constants by finite differences in VASP (2 atoms): 281 s on 8 vCPUs (AMD EPYC).", "rev-vdW-DF2 single point in VASP, after a rough start in RPBE (74 atoms): 2,162 s on 32 vCPUs (AMD EPYC).", "RPBE single point in VASP, after a rough start in RPBE (74 atoms): 1,161 s on 32 vCPUs (Intel Xeon).", "search for open lines to the bond with the learned potential PET-MAD and D3(BJ) (74 atoms): 318 s on 16 vCPUs (AMD EPYC).", "r²SCAN+rVV10 search for a direct attack in VASP, with the learned potential PET-MAD choosing the steps (74 atoms): 5,727 s on 32 vCPUs (Intel Xeon).", "search for an intact product with the learned potential PET-MAD and D3(BJ) (74 atoms): 390 s on 16 vCPUs (AMD EPYC)."]}